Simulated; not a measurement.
{"formula": "CsAgO", "space_group": "I4/mmm", "property": "point defect", "of": {"defect": "interstitial O"}, "method": {"name": "HSE06 supercell at one k-point, with the atoms held where r²SCAN+rVV10 left them after a search in PBEsol, and corrected for its size", "program": "VASP 6.6.1, with our DFT code for the band gap and the permittivities, and pydefect 0.10.1 for the correction"}, "notes": ["Charges from 0 to −2 were calculated, in a supercell of 48 atoms whose images lie 11.8 Å apart. There, at one mean-value k-point, away from Γ, VASP relaxed seven defect structures with PBEsol, and then, with r²SCAN+rVV10, the best at each charge that the defect held. A relaxation stops, often at its first step in the second functional, once it is predicted to gain under 4 meV more in the first or 8 meV in the second, and that gain is counted. One that runs out of steps may have up to 50 meV left. The size correction (after Kumagai and Oba) uses a static permittivity of 6.4 to 7.0 by axis.", "Each charge's spin was chosen at a k-point that splits degenerate levels, and in PBEsol unless another came close there, so a higher one may be the true one. Only its likeliest places were calculated, so a lower one may have been missed. Only the nearest neighbours are listed, so longer bonds may be left out.", "The remaining notes are on the crystal's structure and ground state.", "A measured crystal that otherwise matches it is reported with a distortion to a lower symmetry, which the calculated one lacks.", "r²SCAN+rVV10 puts Cu's and Ag's filled d levels too high, so such a compound's gap is typically 0.8 to 1.5 eV too narrow, and can close."], "caution": "Some of these results are doubtful; see the notes after them.", "values": {"host_band_gap_eV": 2.75, "stable_charges": [0, -1, -2], "further_charges_may_be_stable": true, "transition_levels": [{"charges": "0/-1", "above_valence_band_eV": 1.42, "below_conduction_band_eV": 1.33}, {"charges": "-1/-2", "above_valence_band_eV": 2.65, "below_conduction_band_eV": 0.1}]}, "structure": {"cell": {"a": 10.131, "c": 6.129}, "sites": [["Cs", "8i", 0.3036, 0, 0], ["Ag", "8h", 0.3572, 0.3572, 0], ["O", "8j", 0.2144, 0.5, 0]], "relaxed_in": "r²SCAN+rVV10", "starting_structure": "a measured one from the Crystallography Open Database"}, "ground_state": {"method": "r²SCAN+rVV10", "program": "our DFT code", "energy_above_hull_meV_per_atom": 0, "magnetic_order": "none"}, "notes_on_the_results": {"notes": ["VASP then ran HSE06 on three of the defect's structures and on the perfect cell, with the atoms held. Those are the states that were stable in r²SCAN or might become so, and the hybrid hasn't tested any other charge. The valence-band top is the perfect cell's highest level, moved by r²SCAN's step from its k-point to the true top, and the gap of 2.7 eV is HSE06's by our DFT code.", "As the Fermi level rises through the gap, the defect's charge goes from 0 to −1, then −2. (0/−1) lies 1.42 eV above the valence-band top and 1.33 eV below the conduction-band bottom. (−1/−2) lies 2.65 eV above the valence-band top and 0.10 eV below the conduction-band bottom. No positive state was found to be stable in the gap.", "Counting from the valence-band top, the study from r²SCAN+rVV10's energies, in the same gap, has (0/−1) at 1.10 eV; (−1/−2) at 2.40 eV.", "At a charge of −2, it has 4 Ag at 2.89 Å and 4 Cs at 2.96 Å. At a charge of −1, with one unpaired electron and 89% of the atoms' spin on one O, it has 4 Ag at 2.88 Å and 4 Cs at 3.09 Å. At a charge of 0, it has 1 O at 1.49 Å, and one O atom has moved 0.8 Å away from it.", "At a charge of 0, HSE06 leaves a force of 1.1 eV/Å, net of any in the perfect cell, on an atom, so that state might gain up to some tenths of an eV by relaxing.", "No run was made at a positive charge, since the search stops where PBEsol shows no level of the defect's own for more holes, so such a state isn't ruled out. That near the conduction-band bottom, and at so high a charge, (−1/−2) may not lie in the gap at all, given the error of the correction for the cell's size.", "HSE06 often makes so wide a gap too narrow, by a few tenths of an eV or, in the widest, by over 2 eV, so levels may lie further from one edge or both than is given, and one just inside the true gap may be missed.", "The remaining notes are on the crystal's structure and ground state.", "The crystal's relaxation began in space group I4/m with 12 atoms in the primitive cell, and ended within 0.03 Å of the higher symmetry of space group I4/mmm.", "Learned potentials relaxed some other structures of this formula and put them higher, and DFT didn't calculate them, so one may still be lower."], "on_the_method": {"known_error": "This sort of defect wasn't checked systematically, but donors' levels deeper than 0.1 eV were 0.3 eV from measured ones on average, and anion vacancies' 0.5 eV."}}, "run_times": {"this_property": ["Our DFT code, r²SCAN single point, 2 runs (12 atoms): 8 s (32 k-points) and 17 s (160 k-points) on 4 vCPUs (AMD EPYC).", "Our DFT code, r²SCAN single point with band energies, 2 runs (12 atoms, 32 k-points): 7 s (bands at 3 k-points) and 16 s (bands at 34 k-points) on 4 vCPUs (AMD EPYC).", "Our DFT code, HSE06 single point (12 atoms, 45 k-points): 41 s on 16 vCPUs (AMD EPYC).", "Our DFT code, r²SCAN single point with band energies (12 atoms, 81 k-points, bands at 4 k-points): 13 s on 4 vCPUs (AMD EPYC).", "Our DFT code, r²SCAN DFPT Γ-point phonons, permittivity and Born charges with their ground state (12 atoms, 45 k-points, further k-points of its own for the field's response): 34 s on 16 vCPUs (AMD EPYC).", "pydefect, finite-size charge corrections, 7 runs: 2 s each on 4 vCPUs, summing to 14 s.", "Its runs, timed or not, include those on the perfect crystal, and the semilocal search for the defect's structures."]}}